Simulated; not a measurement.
{"formula": "HfTiC", "space_group": "P3m1", "property": "Bader charges", "method": {"name": "r²SCAN, with Bader's analysis of the density", "program": "our DFT code", "known_error": "In our tests on over 100 crystals, our DFT code's and VASP's mean charges of an element differed by 0.01 e in the median, and by about 0.3 e at most, in perchlorates, where our DFT code's match a calculation with all the electrons."}, "notes": ["A Bader charge is not an oxidation state: in a salt it's usually smaller, and in an alloy it also counts how the atoms share the space.", "Our own script averages the atoms' charges, and gives any maximum of the density on a bond between two like atoms of a non-metal or metalloid to those atoms.", "Electrons between the atoms, as in an electride, count as an atom's unless the density has a maximum there.", "The values leave out spin–orbit coupling."], "structure": {"cell": {"a": 3.181, "c": 5.106}, "sites": [["Hf", "1a", 0, 0, 0], ["Ti", "1b", "1/3", "2/3", 0.4722], ["C", "1c", "2/3", "1/3", 0.2571]], "relaxed_in": "r²SCAN", "starting_structure": "a calculated one from the Alexandria database"}, "values": {"mean_charges_e": {"Hf": 0.94, "Ti": 1.24, "C": -2.18}, "mean_basin_volumes_Å3": {"Hf": 18.5, "Ti": 12.4, "C": 13.8}}, "ground_state": {"method": "r²SCAN", "program": "our DFT code", "energy_above_hull_meV_per_atom": 89, "magnetic_order": "none"}, "run_times": {"this_property": ["Our DFT code, r²SCAN single point with Bader charges (3 atoms, 5,616 k-points): 30 s on 4 vCPUs (AMD EPYC)."]}}